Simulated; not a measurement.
{"series": "The Σ17 (410)[001] symmetric tilt boundary in rock salt crystals", "what_changes": "the crystal", "about": "These values are gathered from the members' own records, and the series may have further members that aren't given here. A pair of members is compared in the methods that have both. The methods disagree on it if two put it in opposite orders, each by more than any stated margin, and it's otherwise too close to tell if one is within that margin. Signs are counted likewise. A percentage is null where the mean size is within the margin. Agreement between methods doesn't show that they're right.", "quantities": [{"quantity": "the boundary's energy, in J/m²", "methods_and_checks": [{"for": ["HfN", "TaC", "TiC", "TiN", "ZrN"], "about": "DFT at 0 K in the DFT code, on the lowest form that a search with potentials found, but for any that was set aside. r²SCAN relaxed it, and PBEsol and RPBE are single points, scaled to their own bulk volumes. The boundary has the crystal's own composition. The parted faces keep the boundary's repeat, with no larger reconstruction, and may keep part of the boundary. A larger repeat or a further search may find a weaker cut. Our energies of conducting compounds' boundaries have no lab check, as we found no usable measurement."}, {"for": ["MgO"], "about": "DFT at 0 K in the DFT code, on the lowest form that a search with potentials found, but for any that was set aside. r²SCAN relaxed it, and HSE06 and PBEsol are single points, scaled to their own bulk volumes. The boundary has the crystal's own composition. The parted faces keep the boundary's repeat, with no larger reconstruction, and may keep part of the boundary. A larger repeat or a further search may find a weaker cut. Too few measurements could be compared to pass or fail our energies of oxides' boundaries. The mean error of r²SCAN was 0.83 J/m² for 2 loosely measured polycrystals, MgO and Al₂O₃ (45% of their size). Two or three ordered boundaries stood for each."}], "members": [{"member": "HfN", "r²SCAN": 2.002, "PBEsol": 2.307, "RPBE": 1.761}, {"member": "MgO", "r²SCAN": 1.73, "HSE06": 1.618, "PBEsol": 1.635}, {"member": "TaC", "r²SCAN": 2.269, "PBEsol": 2.61, "RPBE": 1.978}, {"member": "TiC", "r²SCAN": 2.643, "PBEsol": 2.646, "RPBE": 2.286}, {"member": "TiN", "r²SCAN": 2.145, "PBEsol": 2.248, "RPBE": 1.597}, {"member": "ZrN", "r²SCAN": 2.246, "PBEsol": 2.407, "RPBE": 1.887}], "agreement": {"margin": 0.02, "all methods": {"on_each_member's_sign": {"agree": 6, "disagree": 0}, "on_each_pair's_order": {"agree": 14, "disagree": 1}}, "PBEsol against r²SCAN": {"on_each_member's_sign": {"agree": 6, "disagree": 0}, "on_each_pair's_order": {"agree": 14, "disagree": 1}, "mean_difference": 0.136, "mean_absolute_difference_as_percent_of_the_mean_size": 7.7, "mean_absolute_difference_in_changes_between_members_as_percent_of_their_mean_size": 57.5}, "RPBE against r²SCAN": {"on_each_member's_sign": {"agree": 5, "disagree": 0}, "on_each_pair's_order": {"agree": 9, "disagree": 1}, "mean_difference": -0.359, "mean_absolute_difference_as_percent_of_the_mean_size": 15.9, "mean_absolute_difference_in_changes_between_members_as_percent_of_their_mean_size": 48.5}}}, {"quantity": "the work of separation, in J/m²", "methods_and_checks": [{"for": ["HfN", "TaC", "TiC", "TiN", "ZrN"], "about": "DFT at 0 K in the DFT code, on the lowest form that a search with potentials found, but for any that was set aside. r²SCAN relaxed it, and PBEsol and RPBE are single points, scaled to their own bulk volumes. The boundary has the crystal's own composition. The parted faces keep the boundary's repeat, with no larger reconstruction, and may keep part of the boundary. A larger repeat or a further search may find a weaker cut. Our energies of conducting compounds' boundaries have no lab check, as we found no usable measurement."}, {"for": ["MgO"], "about": "DFT at 0 K in the DFT code, on the lowest form that a search with potentials found, but for any that was set aside. r²SCAN relaxed it, and HSE06 and PBEsol are single points, scaled to their own bulk volumes. The boundary has the crystal's own composition. The parted faces keep the boundary's repeat, with no larger reconstruction, and may keep part of the boundary. A larger repeat or a further search may find a weaker cut. Too few measurements could be compared to pass or fail our energies of oxides' boundaries. The mean error of r²SCAN was 0.83 J/m² for 2 loosely measured polycrystals, MgO and Al₂O₃ (45% of their size). Two or three ordered boundaries stood for each."}], "members": [{"member": "HfN", "r²SCAN": 1.97, "PBEsol": 1.92, "RPBE": 1.37}, {"member": "MgO", "r²SCAN": 1.22, "HSE06": 1.09, "PBEsol": 1.13}, {"member": "TaC", "r²SCAN": 1.99, "PBEsol": 2.06, "RPBE": 1.57}, {"member": "TiC", "r²SCAN": 2.07, "PBEsol": 2.25, "RPBE": 1.49}, {"member": "TiN", "r²SCAN": 1.64, "PBEsol": 1.6, "RPBE": 1.13}, {"member": "ZrN", "r²SCAN": 1.66, "PBEsol": 1.69, "RPBE": 1.17}], "agreement": {"margin": 0.04, "all methods": {"on_each_member's_sign": {"agree": 6, "disagree": 0}, "on_each_pair's_order": {"agree": 12, "disagree": 1, "too_close_to_tell": 2}}, "PBEsol against r²SCAN": {"on_each_member's_sign": {"agree": 6, "disagree": 0}, "on_each_pair's_order": {"agree": 13, "disagree": 0, "too_close_to_tell": 2}, "mean_difference": 0.0167, "mean_absolute_difference_as_percent_of_the_mean_size": 4.4, "mean_absolute_difference_in_changes_between_members_as_percent_of_their_mean_size": 31.7}, "RPBE against r²SCAN": {"on_each_member's_sign": {"agree": 5, "disagree": 0}, "on_each_pair's_order": {"agree": 7, "disagree": 1, "too_close_to_tell": 2}, "mean_difference": -0.52, "mean_absolute_difference_as_percent_of_the_mean_size": 27.9, "mean_absolute_difference_in_changes_between_members_as_percent_of_their_mean_size": 37.8}}}, {"quantity": "the excess volume, in Å³/Å²", "methods_and_checks": [{"for": ["HfN", "TaC", "TiC", "TiN", "ZrN"], "about": "DFT at 0 K in the DFT code, on the lowest form that a search with potentials found, but for any that was set aside. r²SCAN relaxed it, and PBEsol and RPBE are single points, scaled to their own bulk volumes. The boundary has the crystal's own composition. The parted faces keep the boundary's repeat, with no larger reconstruction, and may keep part of the boundary. A larger repeat or a further search may find a weaker cut. Our energies of conducting compounds' boundaries have no lab check, as we found no usable measurement."}, {"for": ["MgO"], "about": "DFT at 0 K in the DFT code, on the lowest form that a search with potentials found, but for any that was set aside. r²SCAN relaxed it, and HSE06 and PBEsol are single points, scaled to their own bulk volumes. The boundary has the crystal's own composition. The parted faces keep the boundary's repeat, with no larger reconstruction, and may keep part of the boundary. A larger repeat or a further search may find a weaker cut. Too few measurements could be compared to pass or fail our energies of oxides' boundaries. The mean error of r²SCAN was 0.83 J/m² for 2 loosely measured polycrystals, MgO and Al₂O₃ (45% of their size). Two or three ordered boundaries stood for each."}], "members": [{"member": "HfN", "r²SCAN": 0.84}, {"member": "MgO", "r²SCAN": 1.25}, {"member": "TaC", "r²SCAN": 1.38}, {"member": "TiC", "r²SCAN": 0.47}, {"member": "TiN", "r²SCAN": 1.28}, {"member": "ZrN", "r²SCAN": 1.19}]}]}